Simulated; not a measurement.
{"formula": "MoNiP", "space_group": "P-62m", "property": "orbital make-up of the electronic states", "method": {"name": "r²SCAN, with Löwdin's projections of the states", "program": "our DFT code", "known_error": "In our tests on 61 crystals, our DFT code and VASP agreed within 0.05 eV on a centre and 1 point on a share nine times in ten, but another choice of orbitals often changes a share by 10 to 60% of itself, and typically moves a centre by 0.1 eV, or by 0.3 for an early metal's d and 0.7 for a metal's p."}, "notes": ["Our DFT code projects the states on free atoms' orbitals, made orthogonal by Löwdin's method, and our own script averages over energy, so counts and shares are approximate.", "A shell's centre is the mean energy of the middle 80% of its filled states, over all its element's atoms, and its marks are the means around their 10% and 90% points. Its count includes its share of the bonds, so a formally empty shell has one too.", "Energies are from the Fermi level, and states are counted down to −12 eV, or −17 for Mo 4d and P 3p. A shell may have gaps between its marks, so its centre is a mean and needn't be a level. Weight in a distant band can pull a mark far out, and the centre too.", "Densities of states are of both spins, and are converged to about 5%, except beside narrow peaks and in dips. Those at the Fermi level are averaged over about 0.1 eV, so beside a steep edge they take in its tail.", "The rest of the states lies in shells that aren't named, such as most elements' outer s, or in no orbital, as between the atoms. Most metals' empty p shells aren't projected on, so their neighbours' counts and shares take in part of that weight."], "caution": "The crystal's structure or ground state is in some doubt; see the notes after the results.", "values": {"filled_shells": {"Mo 4d": {"electrons_per_atom": 5.5, "centre_eV": -3.16, "lower_mark_eV": -7.6, "upper_mark_eV": -0.6}, "Ni 3d": {"electrons_per_atom": 8.8, "centre_eV": -2.9, "lower_mark_eV": -5.1, "upper_mark_eV": -1.2}, "P 3p": {"electrons_per_atom": 3.6, "centre_eV": -5.97, "lower_mark_eV": -7.9, "upper_mark_eV": -3.0}}, "states_at_the_fermi_level_per_eV_per_atom": 0.79, "mean_states_per_eV_per_atom_in_ranges_from_the_fermi_level": {"−1.5 to 0 eV": 0.78, "−0.3 to 0 eV": 0.48, "0 to 0.3 eV": 0.81, "0 to 1.5 eV": 0.54}, "shares_at_the_fermi_level_percent": {"Mo 4d": 58, "Ni 3d": 29, "P 3p": 7, "the rest": 6}, "states_at_the_fermi_level_per_eV_per_atom_of_its_element": {"Mo 4d": 1.38, "Ni 3d": 0.68, "P 3p": 0.16}}, "structure": {"cell": {"a": 5.809, "c": 3.735}, "sites": [["Mo", "3f", 0.4141, 0, 0], ["Ni", "3g", 0.7492, 0, 0.5], ["P", "1a", 0, 0, 0], ["P", "2d", "1/3", "2/3", 0.5]], "relaxed_in": "r²SCAN", "starting_structure": "a measured one from the Crystallography Open Database"}, "ground_state": {"method": "r²SCAN", "program": "our DFT code", "energy_above_hull_meV_per_atom": 0, "magnetic_order": "none"}, "notes_on_the_results": {"notes": ["Within 1.5 eV of the Fermi level the density of states, per eV and atom and averaged over about 0.1 eV, is highest (1.25) at −1.35 eV. It stays above half of that from −1.53 to −0.68 eV. Within 1.5 eV of the Fermi level it is lowest (0.39) at +0.85 eV.", "The remaining notes are on the crystal's structure and ground state.", "Learned potentials relaxed some other structures of this formula and put them higher, and DFT didn't calculate them, so one may still be lower."]}, "run_times": {"this_property": ["Our DFT code, r²SCAN single point with density of states (9 atoms, 490 k-points, 3,042-point k-mesh for the density of states): 36 s on 4 vCPUs (AMD EPYC)."]}}